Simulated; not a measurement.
{"formula": "CaCu2Ga2", "space_group": "P4/nmm", "property": "orbital make-up of the electronic states", "method": {"name": "r²SCAN, with Löwdin's projections of the states", "program": "our DFT code", "known_error": "In our tests on 61 crystals, our DFT code and VASP agreed within 0.05 eV on a centre and 1 point on a share nine times in ten, but another choice of orbitals often changes a share by 10 to 60% of itself, and typically moves a centre by 0.1 eV, or by 0.3 for an early metal's d and 0.7 for a metal's p."}, "notes": ["Our DFT code projects the states on free atoms' orbitals, made orthogonal by Löwdin's method, and our own script averages over energy, so counts and shares are approximate.", "A shell's centre is the mean energy of the middle 80% of its filled states, over all its element's atoms, and its marks are the means around their 10% and 90% points. Its count includes its share of the bonds, so a formally empty shell has one too.", "Energies are from the Fermi level, and states are counted down to −12 eV, or −17 for Ga 4s and Ga 4p. A shell may have gaps between its marks, so its centre is a mean and needn't be a level. Weight in a distant band can pull a mark far out, and the centre too.", "Densities of states are of both spins, and are converged to about 5%, except beside narrow peaks and in dips. Those at the Fermi level are averaged over about 0.1 eV, so beside a steep edge they take in its tail.", "The rest of the states lies in shells that aren't named, such as most elements' outer s, or in no orbital, as between the atoms. Most metals' empty p shells aren't projected on, so their neighbours' counts and shares take in part of that weight.", "The empty d shell of Ca is projected on for the shares, and not for the counts.", "The d shell of Ca is wide enough to take in part of the neighbours' states, so its weight at the Fermi level can be too high."], "structure": {"origin_choice": 2, "cell": {"a": 4.145, "c": 10.137}, "sites": [["Ca", "2c", 0.25, 0.25, 0.2482], ["Cu", "2a", 0.75, 0.25, 0], ["Cu", "2c", 0.25, 0.25, 0.6343], ["Ga", "2b", 0.75, 0.25, 0.5], ["Ga", "2c", 0.25, 0.25, 0.8751]], "relaxed_in": "r²SCAN", "starting_structure": "a calculated one from the Alexandria database"}, "values": {"filled_shells": {"Cu 3d": {"electrons_per_atom": 9.7, "centre_eV": -3.34, "lower_mark_eV": -4.1, "upper_mark_eV": -2.6}, "Ga 4s": {"electrons_per_atom": 1.4, "centre_eV": -6.34, "lower_mark_eV": -8.9, "upper_mark_eV": -1.7}, "Ga 4p": {"electrons_per_atom": 2.7, "centre_eV": -2.62, "lower_mark_eV": -6.2, "upper_mark_eV": -0.4}}, "states_at_the_fermi_level_per_eV_per_atom": 0.43, "mean_states_per_eV_per_atom_in_ranges_from_the_fermi_level": {"−1.5 to 0 eV": 0.44, "−0.3 to 0 eV": 0.45, "0 to 0.3 eV": 0.39, "0 to 1.5 eV": 0.35}, "shares_at_the_fermi_level_percent": {"Ga 4p": 53, "Ca 3d": 21, "Cu 3d": 11, "Ga 4s": 5, "the rest": 10}, "states_at_the_fermi_level_per_eV_per_atom_of_its_element": {"Ca 3d": 0.45, "Cu 3d": 0.12, "Ga 4s": 0.051, "Ga 4p": 0.58}}, "ground_state": {"method": "r²SCAN", "program": "our DFT code", "energy_above_hull_meV_per_atom": 22, "magnetic_order": "none"}, "notes_on_the_results": {"notes": ["Within 1.5 eV of the Fermi level the density of states, per eV and atom and averaged over about 0.1 eV, is highest (0.51) at −0.35 eV. Within 1.5 eV of the Fermi level it is lowest (0.29) at +1.35 eV."]}, "run_times": {"this_property": ["Our DFT code, r²SCAN single point with density of states, 2 runs (10 atoms, 324 k-points, 1,792-point k-mesh for the density of states): 17 to 19 s each on 16 vCPUs (AMD EPYC).", "Of these, the runs added for the analysis of the shells (methods run: r²SCAN) used 5.1 vCPU-minutes.", "Of these, the runs added for the analysis of the Fermi level (methods run: r²SCAN) used 4.5 vCPU-minutes.", "A calculation may also rest on runs that weren't added for it."]}}